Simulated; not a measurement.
{"formula": "Rb4CoH6", "space_group": "Im-3m", "property": "plasma frequency and Fermi velocity", "method": {"name": "r²SCAN", "program": "The DFT code and BoltzTraP2 26.3.1", "known_error": "In our tests on 28 metals, its plasma frequencies missed the measured ones by 13% in the median and were mostly too high, most of all in the magnets Fe and FeSn, at 1.7 and 2.6 times the measured."}, "notes": ["BoltzTraP2 interpolated the bands from 84 irreducible k-points. The sums over the Fermi surface are at 300 K, without spin–orbit coupling. The plasma frequency is Drude's, unscreened. All electrons are taken to have one mean free path λ, which isn't calculated. Correlations that make electrons heavier are left out.", "The remaining notes are on the crystal's structure and ground state.", "r²SCAN puts the magnetic metals Cr, Fe and Co too low in energy beside many of their compounds, so this crystal's energy above the hull may be too high."], "structure": {"cell": {"a": 8.095}, "sites": [["Rb", "8c", 0.25, 0.25, 0.25], ["Co", "2a", 0, 0, 0], ["H", "12e", 0.194, 0, 0]], "relaxed_in": "r²SCAN", "starting_structure": "a calculated one, made by putting other elements into a structure from the Materials Project or the Crystallography Open Database and relaxing it with the learned potential PET-OMat"}, "values": {"plasma_frequency_eV": 2.21, "rms_fermi_velocity_1e5_m_per_s": 5.22, "resistivity_times_mean_free_path_1e-16_ohm_m2": 52.3}, "ground_state": {"method": "r²SCAN", "program": "dft", "energy_above_hull_meV_per_atom": 70, "magnetic_order": "none"}, "notes_on_the_results": {"notes": ["On their own k-mesh, these sums have 0.17 states per eV and atom at the Fermi level.", "The remaining notes are on the crystal's structure and ground state.", "The ground state's Fermi level lies about 1.1 eV above a gap of about 0.3 eV, with 1 electron between them for every 11 atoms."]}, "run_times": {"this_property": ["r²SCAN single point with band energies, 2 runs (11 atoms, 6×6×6 k-mesh): 10 s (bands at 20 k-points) and 13 s (bands at 47 k-points) on 4 vCPUs (Intel Xeon).", "r²SCAN single point with band energies, 3 runs (11 atoms, 6×6×6 k-mesh): from 9 s (bands at 84 k-points) to 19 s (bands at 320 k-points) on 16 vCPUs (Intel Xeon), summing to 45 s.", "BoltzTraP2, band interpolation and Boltzmann transport, 3 runs (11 atoms, 3 bands): from 4 s (20 irreducible k-points) to 4 s (84 irreducible k-points) on 4 vCPUs (Intel Xeon), summing to 12 s.", "Together these used 14 vCPU-minutes."]}}